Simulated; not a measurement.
{"material": "amorphous Sb₂₂Ge₂₀Se₃₁Te₂₇", "nominal_atomic_percent": {"Ge": 20.0, "Sb": 22.0, "Se": 31.0, "Te": 27.0}, "how_its_cells_were_made": "A learned potential (a NEP) cooled 6 melts of about 100 atoms (starting temperature 1200 K) at 0.7 K/ps, under 0.3 GPa, and another, PET-MAD, annealed them. VASP, in r²SCAN+rVV10 without spin, then relaxed each glass's atoms and volume at 0 K. The melts were cooled under a load, which was chosen to bring six trial glasses near their measured densities. So fast a quench leaves more disorder than a real glass has, and the composition may really crystallise or unmix.", "cell": "Number 4 of 6. One cell's values scatter about the glass's.", "atoms_in_the_cell": {"Ge": 20, "Sb": 22, "Se": 31, "Te": 27}, "structure": {"method": "A learned potential's quench, last relaxed in r²SCAN+rVV10 by our DFT code.", "cubic_cell_side_angstrom": 14.609, "positions_angstrom": {"Ge": [[0.6, 5.54, 9.75], [13.14, 9.9, 0.28], [13.22, 7.41, 3.39], [11.05, 3.54, 3.2], [1.14, 11.38, 3.4], [2.79, 4.74, 6.13], [10.93, 14.52, 9.69], [0.15, 3.53, 13.2], [2.45, 2.69, 4.82], [11.39, 5.91, 2.4], [13.76, 13.6, 8.43], [0.75, 6.14, 6.28], [10.35, 4.48, 6.39], [7.96, 5.9, 7.81], [1.37, 8.53, 10.18], [6.85, 7.31, 10.87], [7.29, 13.96, 12.28], [0.51, 8.63, 6.28], [5.32, 2.61, 7.5], [7.97, 8.4, 7.72]], "Sb": [[5.37, 12.85, 0.55], [3.98, 8.66, 14.27], [9.99, 1.68, 13.65], [3.69, 3.22, 0.4], [9.71, 11.39, 13.06], [5.67, 11.82, 3.35], [1.06, 12.32, 13.23], [3.39, 1.12, 11.1], [10.93, 9.22, 11.6], [8.12, 9.32, 14.44], [14.14, 14.58, 4.48], [11.18, 5.32, 13.15], [8.59, 12.37, 6.63], [2.22, 0.05, 1.68], [3.91, 6.24, 2.79], [10.06, 0.22, 2.95], [2.57, 13.79, 7.33], [9.53, 9.1, 3.64], [11.31, 0.07, 5.59], [3.59, 5.3, 11.89], [11.81, 7.42, 8.15], [13.78, 13.95, 0.09]], "Se": [[14.58, 12.69, 6.26], [12.89, 1.14, 8.58], [11.98, 3.07, 5.41], [14.34, 7.12, 11.29], [13.88, 5.01, 7.84], [3.05, 3.49, 8.12], [8.27, 1.38, 11.56], [9.19, 7.22, 11.56], [5.55, 4.52, 1.77], [0.64, 1.7, 6.1], [11.95, 12.29, 9.08], [1.26, 13.5, 9.6], [8.25, 12.15, 11.07], [7.82, 13.75, 14.61], [10.03, 9.38, 8.43], [5.89, 10.42, 13.61], [11.27, 8.57, 14.26], [10.96, 6.72, 5.78], [2.47, 6.8, 8.94], [14.06, 10.37, 12.75], [4.71, 0.77, 1.41], [1.44, 1.42, 13.5], [1.13, 3.53, 10.86], [8.39, 10.81, 2.01], [9.1, 4.24, 14.11], [0.03, 5.61, 4.07], [8.85, 2.57, 3.15], [12.84, 5.29, 0.59], [10.79, 12.03, 5.33], [13.15, 9.19, 5.04], [5.19, 8.37, 2.12]], "Te": [[12.05, 2.78, 12.07], [12.56, 11.94, 1.74], [4.81, 1.71, 4.97], [3.11, 13.25, 4.05], [4.83, 6.21, 5.53], [2.13, 5.67, 14.28], [5.21, 2.98, 12.36], [2.7, 9.68, 5.08], [12.28, 1.81, 1.74], [3.17, 9.82, 11.42], [12.09, 14.02, 12.49], [14.54, 9.9, 8.47], [4.66, 13.39, 12.05], [5.05, 0.22, 8.76], [3.76, 11.11, 7.23], [0.25, 8.42, 1.6], [8.94, 6.73, 2.17], [7.24, 9.14, 5.31], [10.24, 5.04, 8.99], [6.0, 9.2, 9.27], [5.86, 6.64, 13.22], [1.41, 2.73, 2.43], [2.47, 11.24, 0.85], [8.93, 0.35, 7.74], [6.34, 5.04, 9.6], [7.26, 13.82, 4.53], [7.88, 4.32, 5.7]]}}, "density": {"method": "The volume that VASP's r²SCAN+rVV10 gave after the learned potential's quench.", "known_error": "It was about 4% under the measured density in 32 chalcogenide glasses and films.", "g_per_cm3": 5.34}, "thermal_conductivity": {"method": "Calculated by the harmonic theory of Allen and Feldman, in r²SCAN+rVV10 without spin, by our plane-wave PAW DFT code. That relaxed the cell's atoms again at its volume, to 0.003 eV/Å, and found its force constants by perturbation theory, at 300 eV and Γ. They were interpolated to 4×4×4 wavevectors, with the long-ranged forces of the Born charges. A mode's diffusivity sums its couplings to the others by the heat flux, and we gave that sum's delta function a Gaussian's standard deviation of 0.33 meV, which is four spacings of the lower half of the modes. The modes have Bose–Einstein statistics, and the structure is frozen at every temperature. Anharmonicity, the long free paths of sound waves, any electrons' heat and a film's interfaces are left out.", "known_error": "It usually reads low, and it failed its check on changes. For about 35 chalcogenide glasses and films at room temperature, it gave a median of about 0.75 of the measured value, and 0.6 to 1.15 for eight in ten. Most bulk selenides read about 0.7, as did Ge₂Sb₂Te₅, the best-measured film, while one laboratory's films and two Te-rich glasses mostly read high. It followed the changes among bulk Ge–Ga–Se glasses, but among like tellurides it did worse than assuming none. Other temperatures are unchecked, and many such glasses soften or crystallise below 600 K.", "at_300_k_w_per_m_k": 0.15, "along_x_y_and_z_at_300_k_w_per_m_k": [0.133, 0.164, 0.153], "by_temperature_w_per_m_k": {"100 K": 0.139, "150 K": 0.146, "200 K": 0.148, "250 K": 0.149, "300 K": 0.15, "400 K": 0.151, "500 K": 0.151, "600 K": 0.151}}, "dielectric_response": {"method": "Perturbation theory in r²SCAN+rVV10 by our DFT code, on one shifted k-point, with the ions' part from the harmonic modes at Γ. One soft mode can dominate that part in a cell.", "known_error": "These weren't checked against measurements, and defect levels in a quenched cell's gap can inflate them. In 99 chalcogenide cells the electronic constant was a median 6% above that of a method in VASP, and the static one 9%. In this cell, the program warned that the k-points may be too few for this response.", "electronic_dielectric_constant": 15.8, "static_dielectric_constant": 30.3, "mean_born_charges_e": {"Ge": 2.15, "Sb": 2.8, "Se": -2.09, "Te": -1.47}}, "run_times": ["r²SCAN+rVV10 relaxation, perturbation theory with a field and Allen–Feldman sums in our DFT code (100 atoms): 1,425 s on 16 vCPUs (AMD EPYC)."]}